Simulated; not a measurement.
{"formula": "Sc2MgPd", "space_group": "P4/mmm", "property": "electric field gradients and quadrupole couplings", "method": {"name": "r²SCAN", "program": "our DFT code", "known_error": "In our tests on 74 crystals, 83 quadrupole couplings of various elements lay typically 10% from the measured ones, and within 25% four times in five, though small ones can be far off."}, "notes": ["The gradients are for atoms at rest. Vzz is the tensor's principal value of largest size. A coupling is the size of eQVzz/h, for the isotope's tabulated quadrupole moment Q (Stone, IAEA, INDC(NDS)-0833, 2021).", "The gradient at Pd is what is left of large parts that cancel. In our repeats of gradients over 0.3 × 10²¹ V/m² that passed our other checks, our DFT code's and VASP's sizes differed by over a quarter at 3 of 36 sites of Pd and 12 of 55 of Pt."], "caution": "Some of these results are doubtful; see the notes after them.", "values": {"sites": {"Sc": {"Vzz_1e21_V_per_m2": 0.82, "asymmetry": 0.0, "Vzz_axis": "along c (towards a neighbouring Sc)", "isotope": "45Sc", "quadrupole_coupling_size_MHz": 4.35, "highest_NQR_line_MHz": 0.933}, "Mg": {"Vzz_1e21_V_per_m2": 0.53, "asymmetry": 0.0, "isotope": "25Mg", "quadrupole_coupling_size_MHz": 2.53, "highest_NQR_line_MHz": 0.76}, "Pd": {"Vzz_1e21_V_per_m2": -3.39, "asymmetry": 0.0, "isotope": "105Pd", "quadrupole_coupling_size_MHz": 54.1, "highest_NQR_line_MHz": 16.2}}}, "structure": {"cell": {"a": 3.387, "c": 7.139}, "sites": [["Sc", "2g", 0, 0, 0.2818], ["Mg", "1c", 0.5, 0.5, 0], ["Pd", "1d", 0.5, 0.5, 0.5]], "relaxed_in": "r²SCAN", "starting_structure": "a calculated one from the Alexandria database"}, "ground_state": {"method": "r²SCAN", "program": "our DFT code", "energy_above_hull_meV_per_atom": 31, "magnetic_order": "none"}, "notes_on_the_results": {"notes": ["At Mg and Pd, a coarser mesh of k-points may change the gradient by up to a quarter, or by 0.04 × 10²¹ V/m² where it is small."]}, "run_times": {"this_property": ["Our DFT code, r²SCAN single point with electric field gradients (4 atoms, 11,638 k-points): 10 s on 16 vCPUs (AMD EPYC).", "Our DFT code, r²SCAN single point with electric field gradients (4 atoms, 4,624 k-points): 20 s on 4 vCPUs (AMD EPYC).", "Together these used 4.0 vCPU-minutes."]}}